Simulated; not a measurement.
{"formula": "LaAuOTe", "space_group": "P4/nmm", "property": "spin–orbit splittings at the band edges", "method": {"name": "r²SCAN with spin–orbit coupling", "program": "dft", "known_error": "In our tests on 11 semiconductors with no atom heavier than tellurium, r²SCAN's split-off energies were typically 5% under the measured ones (in Carrier and Wei, arXiv:cond-mat/0403409), while its gaps are usually too narrow, and its spin splittings have had only one test against measurement (Sakano et al., arXiv:1205.3005)."}, "notes": ["The bands, and so the gap, were made self-consistent with spin–orbit coupling, with no atom moved.", "The crystal has an inversion, which with time reversal keeps every level twofold, so no band's spins are split.", "The remaining notes are on the crystal's structure and ground state.", "In our tests on compounds of Rh, Ir, Pd, Pt or Au with oxygen or a halogen, the gap in r²SCAN was typically 30 to 50% narrower than HSE06's, which may itself be too wide.", "With spin–orbit coupling a gap in r²SCAN is usually too narrow, so it needn't be nearer the real one than the gap without."], "values": {"r²SCAN_gap_without_the_coupling_eV": 1.22, "r²SCAN_gap_with_the_coupling_eV": 1.05, "valence_top_at": "Γ", "conduction_bottom_at": "Γ", "valence_spin_splitting_meV": 0, "valence_spin_splitting_coefficient_α_eV_Å": 0, "conduction_spin_splitting_meV": 0, "conduction_spin_splitting_coefficient_α_eV_Å": 0}, "structure": {"origin_choice": 2, "cell": {"a": 4.216, "c": 9.946}, "sites": [["La", "2c", 0.25, 0.25, 0.3818], ["Au", "2a", 0.75, 0.25, 0], ["O", "2b", 0.75, 0.25, 0.5], ["Te", "2c", 0.25, 0.25, 0.8004]], "relaxed_in": "r²SCAN", "starting_structure": "a calculated one from the Alexandria database"}, "ground_state": {"method": "r²SCAN", "program": "dft", "energy_above_hull_meV_per_atom": 105, "magnetic_order": "none"}, "notes_on_the_results": {"notes": ["Without the coupling, neither edge is a threefold level that lies clear of the other bands, so no split-off energy is given."]}, "run_times": {"this_property": ["r²SCAN+SOC single point with band energies (8 atoms, 64 k-points, with a search for the band edges over many further k-points): 13 s on 16 vCPUs (Intel Xeon)."]}}